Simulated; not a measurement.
{"formula": "MgCd4O5", "space_group": "I-4", "property": "Seebeck coefficient against doping and temperature", "of": {"carriers": "electrons"}, "method": {"name": "Boltzmann equation at a constant relaxation time, on r²SCAN's bands with spin–orbit coupling", "program": "The DFT code and BoltzTraP2 26.3.1", "known_error": "In our tests on 18 doped crystals with gaps under 1 eV in r²SCAN, it missed 76 measured coefficients by 24 μV/K in the median, and nine in ten by under 100."}, "notes": ["BoltzTraP2 interpolated the bands from 141 k-points that symmetry leaves distinct, and misses further points near the edges by about 1 meV.", "Each mass is that of one parabolic band with as many electrons and the same conductivity or Seebeck coefficient. Those are of the electrons alone, and count the undoped crystal's own among them.", "The values without an axis are for grains of all orientations side by side.", "While one sign of carrier conducts, the coefficient depends on how the relaxation time changes with energy, and not on its length. The second set of values has scattering in proportion to the density of states, which in doped crystals missed measurements by more, nearly always falling short, and sometimes had the wrong sign.", "The highest power factor is sought among the dopings of 10¹⁷ to 10²¹ per cm³ that give the coefficient the carriers' own sign, and leave the Fermi level within 0.5 eV of the gap.", "Doping only moves the Fermi level in the static crystal's bands, which is crude at 10²¹ per cm³. Phonon drag and polarons are left out, and whether the crystal can be so doped or so heated isn't calculated.", "The remaining notes are on the crystal's structure and ground state.", "Another structure of this formula, one from Alexandria in space group I4/m, lies 56 meV per atom below the crystal.", "The gap of an oxide of Zn, Cd, In or tetravalent Sn in r²SCAN is often half the real one."], "caution": "Some of these results are doubtful; see the notes after them.", "structure": {"cell": {"a": 7.83, "c": 4.981}, "sites": [["Mg", "2a", 0, 0, 0], ["Cd", "8g", 0.1029, 0.2948, 0.5019], ["O", "2c", 0, 0.5, 0.25], ["O", "8g", 0.0898, 0.8146, 0.7725]], "relaxed_in": "r²SCAN", "starting_structure": "a calculated one, made by putting other elements into a structure from the Materials Project or the Crystallography Open Database and relaxing it with the learned potential PET-OMat"}, "values": {"net_doping_per_cm3": [1e+18, 1e+19, 1e+20, 1e+21], "seebeck_coefficient_microvolt_per_K": {"300 K": [-259, -100, -30, null], "600 K": [-353, -173, -60, null], "900 K": [-309, -223, -88, null]}, "seebeck_coefficient_with_scattering_by_density_of_states_microvolt_per_K": {"300 K": [-204, -58, -9, null], "600 K": [-291, -115, -20, null], "900 K": [-281, -159, -35, null]}, "seebeck_coefficient_by_axis_microvolt_per_K": {"a": {"300 K": [-259, -100, -30, null], "600 K": [-352, -173, -59, null], "900 K": [-310, -223, -88, null]}, "c": {"300 K": [-259, -100, -30, null], "600 K": [-353, -173, -60, null], "900 K": [-306, -224, -89, null]}}, "conductivity_over_relaxation_time_1e18_per_ohm_m_s": {"300 K": [0.16, 1.5, 10, null], "600 K": [0.15, 1.4, 10, null], "900 K": [0.29, 1.3, 9.7, null]}, "conductivity_over_relaxation_time_by_axis_1e18_per_ohm_m_s": {"a": {"300 K": [0.16, 1.5, 10, null], "600 K": [0.15, 1.4, 10, null], "900 K": [0.29, 1.3, 9.8, null]}, "c": {"300 K": [0.16, 1.4, 10, null], "600 K": [0.14, 1.3, 9.9, null], "900 K": [0.29, 1.3, 9.6, null]}}, "undoped_seebeck_coefficient_microvolt_per_K": {"600 K": -459, "900 K": -301}, "undoped_seebeck_coefficient_with_scattering_by_density_of_states_microvolt_per_K": {"600 K": -495, "900 K": -306}, "undoped_seebeck_coefficient_by_axis_microvolt_per_K": {"a": {"600 K": -462, "900 K": -304}, "c": {"600 K": -452, "900 K": -296}}, "undoped_conductivity_over_relaxation_time_1e18_per_ohm_m_s": {"600 K": 0.014, "900 K": 0.22}, "undoped_conductivity_over_relaxation_time_by_axis_1e18_per_ohm_m_s": {"a": {"600 K": 0.014, "900 K": 0.22}, "c": {"600 K": 0.014, "900 K": 0.22}}, "undoped_carriers_of_each_sign_per_cm3": {"600 K": 9.1e+16, "900 K": 1.6e+18}, "fermi_level_above_the_conduction_band_bottom_eV": {"300 K": [-0.01, 0.09, 0.37, null], "600 K": [-0.08, 0.07, 0.36, null], "900 K": [-0.11, 0.02, 0.34, null]}, "conductivity_mass_in_electron_masses": {"300 K": [0.17, 0.19, 0.28, null], "600 K": [0.19, 0.21, 0.28, null], "900 K": [0.22, 0.23, 0.29, null]}, "seebeck_mass_in_electron_masses": {"300 K": [0.16, 0.17, 0.21, null], "600 K": [0.17, 0.18, 0.22, null], "900 K": [0.18, 0.19, 0.22, null]}, "highest_power_factor_over_relaxation_time_1e10_W_per_m_K2_s": {"300 K": 1.5, "600 K": 4.2, "900 K": 7.9}, "doping_at_that_power_factor_per_cm3": {"300 K": 6e+18, "600 K": 2e+19, "900 K": 4e+19}, "seebeck_coefficient_at_that_power_factor_microvolt_per_K": {"300 K": -132, "600 K": -129, "900 K": -126}, "gap_of_these_bands_eV": 0.66}, "ground_state": {"method": "r²SCAN", "program": "dft", "energy_above_hull_meV_per_atom": 102, "magnetic_order": "none"}, "notes_on_the_results": {"notes": ["The undoped crystal's own electrons and holes change the coefficient by 10 μV/K or more up to 10¹⁸ per cm³ at 900 K, and the second set's often at heavier doping and lower temperature too. Those values hang on the gap, and on giving electrons and holes the same relaxation time. r²SCAN usually makes a gap too narrow. HSE06 gives these bands a gap of 1.62 eV.", "The bands have a gap of 0.66 eV, against a gap of 0.68 eV without spin–orbit coupling.", "Within 0.3 eV of their bottom, the conduction bands have minima at Γ (one valley).", "The undoped values hang on the gap, and the coefficient above all on the assumption that electrons and holes have the same relaxation time. At 600 K they hold only for a perfect crystal, since a real one's defects can outnumber so few carriers. At 300 K the gap is too wide for the sums to give them.", "A null Seebeck coefficient at one doping is where the Fermi level would lie over 0.5 eV beyond the gap, which wasn't calculated."]}, "run_times": {"this_property": ["r²SCAN+SOC single point with band energies, 4 runs (10 atoms, 160 k-points): from 22 s (bands at 42 k-points) to 49 s (bands at 97 k-points) on 16 vCPUs (Intel Xeon), summing to 1.9 min.", "BoltzTraP2, band interpolation and Boltzmann transport (10 atoms, 18 bands, 141 irreducible k-points): 15 s on 4 vCPUs (AMD EPYC).", "BoltzTraP2, band interpolation and search for valleys (10 atoms, 18 bands, 141 irreducible k-points): 7 s on 4 vCPUs (AMD EPYC).", "Together these used 32 vCPU-minutes."]}}